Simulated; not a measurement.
{"formula": "Al16Si2B6O37", "space_group": "C2/m", "property": "spin–orbit splittings at the band edges", "method": {"name": "r²SCAN with spin–orbit coupling", "program": "dft", "known_error": "In our tests on 11 semiconductors with no atom heavier than tellurium, r²SCAN's split-off energies were typically 5% under the measured ones (in Carrier and Wei, arXiv:cond-mat/0403409), while its gaps are usually too narrow, and its spin splittings have had only one test against measurement (Sakano et al., arXiv:1205.3005)."}, "notes": ["The bands, and so the gap, were made self-consistent with spin–orbit coupling, with no atom moved.", "The crystal has an inversion, which with time reversal keeps every level twofold, so no band's spins are split.", "Coordinates of k are in the reciprocal axes of the conventional cell.", "The remaining notes are on the crystal's structure and ground state.", "The gap in r²SCAN is typically 20 to 30% too narrow, by our tests."], "structure": {"cell": {"a": 14.766, "b": 5.571, "c": 15.081, "beta": 92.12}, "sites": [["Al", "4e", 0.25, 0.25, 0], ["Al", "4f", 0.25, 0.25, 0.5], ["Al", "4i", 0.0709, 0, 0.5676], ["Al", "4i", 0.1773, 0, 0.8419], ["Al", "4i", 0.3103, 0, 0.6575], ["Al", "4i", 0.3683, 0, 0.8372], ["Al", "8j", 0.0038, 0.246, 0.7421], ["Si", "4i", 0.0746, 0, 0.0809], ["B", "4i", 0.1216, 0, 0.3821], ["B", "4i", 0.3647, 0, 0.1365], ["B", "4i", 0.3973, 0, 0.3982], ["O", "2a", 0, 0, 0], ["O", "4i", 0.0555, 0, 0.4504], ["O", "4i", 0.0703, 0, 0.298], ["O", "4i", 0.0753, 0, 0.7818], ["O", "4i", 0.1763, 0, 0.0422], ["O", "4i", 0.1975, 0, 0.5619], ["O", "4i", 0.2652, 0, 0.7667], ["O", "4i", 0.2958, 0, 0.9335], ["O", "4i", 0.3318, 0, 0.4593], ["O", "4i", 0.4236, 0, 0.2073], ["O", "4i", 0.4236, 0, 0.722], ["O", "8j", 0.0642, 0.239, 0.141], ["O", "8j", 0.0673, 0.2847, 0.6328], ["O", "8j", 0.1674, 0.2878, 0.8998], ["O", "8j", 0.1796, 0.2154, 0.3936]], "relaxed_in": "r²SCAN", "starting_structure": "a calculated one from the Open Quantum Materials Database"}, "values": {"r²SCAN_gap_without_the_coupling_eV": 5.1, "r²SCAN_gap_with_the_coupling_eV": 5.1, "valence_top_at": "zone-boundary point k = (1, 0, −0.5)", "conduction_bottom_at": "Γ", "valence_spin_splitting_meV": 0, "valence_spin_splitting_coefficient_α_eV_Å": 0, "conduction_spin_splitting_meV": 0, "conduction_spin_splitting_coefficient_α_eV_Å": 0}, "ground_state": {"method": "r²SCAN", "program": "dft", "energy_above_hull_meV_per_atom": 0, "magnetic_order": "none"}, "notes_on_the_results": {"notes": ["Without the coupling, neither edge is a threefold level that lies clear of the other bands, so no split-off energy is given."]}, "run_times": {"this_property": ["r²SCAN+SOC single point with band energies (61 atoms, 16 k-points, with a search for the band edges over many further k-points): 37 s on 16 vCPUs (AMD EPYC)."]}}